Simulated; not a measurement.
{"formula": "ZnS", "space_group": "P3m1", "property": "elastic stiffness", "method": {"name": "r²SCAN, from the stresses under strains of about 1% with the atoms relaxed, at 0 K", "program": "dft", "known_error": "In our tests of r²SCAN on semiconductors and insulators without moments, the bulk modulus was typically 6% from the measured one (167 crystals), and the shear modulus 4%, mostly too high (57)."}, "notes": ["The constants are the independent ones, in Voigt's notation, with x along a and y in the plane of a and b.", "The first three moduli are a polycrystal's, as Hill's means of Reuss's and Voigt's bounds, and they give the sound speeds and the Debye temperature. The hydrostatic bulk modulus is a single crystal's, in the limit of zero pressure. The minimum conductivity is Cahill's estimate of what vibrations alone would carry in the same solid fully disordered, at high temperature, and isn't the crystal's.", "An elastically stable crystal can still have unstable vibrations.", "The remaining notes are on the crystal's structure and ground state.", "The gap in r²SCAN is typically 20 to 30% too narrow, by our tests."], "values": {"bulk_modulus_GPa": 78.5, "shear_modulus_GPa": 35.7, "young_modulus_GPa": 92.9, "poisson_ratio": 0.3, "elastically_stable": true, "elastic_constants_GPa": {"C11": 130, "C12": 59.4, "C13": 45.1, "C33": 147, "C44": 30.7, "C14": 4.4}, "density_g_per_cm3": 4.13, "hydrostatic_bulk_modulus_GPa": 78.5, "bulk_modulus_bounds_GPa": [78.5, 78.5], "shear_modulus_bounds_GPa": [34.8, 36.5], "universal_anisotropy_index": 0.24, "bulk_over_shear_modulus": 2.2, "young_moduli_along_x_y_z_GPa": [97.3, 97.3, 125], "linear_compressibilities_along_x_y_z_per_TPa": [4.28, 4.28, 4.19], "longitudinal_sound_speed_km_per_s": 5.52, "transverse_sound_speed_km_per_s": 2.94, "mean_sound_speed_km_per_s": 3.28, "debye_temperature_K": 363, "minimum_lattice_thermal_conductivity_W_per_m_K": 0.87}, "measured": ["Measured on ZnS (zinc blende, F-43m): Debye temperature 329 K (from elastic constants).", "Measured on ZnS (phase not stated): Debye temperature 315 K.", "Measured on ZnS (F-43m): Debye temperature 339 K (calorimetric, low-temperature heat capacity).", "Measured on ZnS (phase not stated): Poisson's ratio 0.29 (FLIR grade).", "Measured on ZnS (F-43m): Poisson's ratio 0.32 (295 K, Voigt-Reuss-Hill average of measured elastic constants).", "Measured on ZnS (F-43m): Young's modulus 74 GPa (polycrystal, CVD, treated at high temperature and pressure).", "Measured on ZnS (phase not stated): Young's modulus 74.5 GPa.", "Measured on ZnS (sphalerite, F-43m): bulk modulus 76.5 GPa (isothermal).", "Measured on ZnS (sphalerite, F-43m): bulk modulus 77.1 GPa (298 K, adiabatic, from single-crystal constants).", "Measured on ZnS (cubic, F-43m): bulk modulus 77.1 GPa.", "Measured on ZnS (hexagonal, P63mc): density 3980 kg/m³ (298 K).", "Measured on ZnS (β, hexagonal 6mm, P63mc): density 4.1 g/cm³ (single crystal).", "Measured on ZnS (wurtzite, P63mc): density 4.075 g/cm³.", "Measured on ZnS (phase not stated): longitudinal speed of sound 5.47 km/s.", "Measured on ZnS (phase not stated): longitudinal speed of sound 5.51 km/s.", "Measured on ZnS (F-43m): longitudinal speed of sound 5.398 km/s (295 K, Voigt-Reuss-Hill average of measured elastic constants).", "Measured on ZnS (F-43m): shear modulus 30.9 GPa (isotropic average of measured elastic constants).", "Measured on ZnS (phase not stated): shear modulus 33 GPa (ceramic, 293 K, polycrystal average computed from measured single-crystal data).", "Measured on ZnS (cubic, F-43m): shear modulus 33 GPa (293 K, polycrystal average from single-crystal data).", "Measured on ZnS (sphalerite, F-43m): transverse speed of sound 2.56 km/s.", "Measured on ZnS (F-43m): transverse speed of sound 2.776 km/s (295 K, Voigt-Reuss-Hill average of measured elastic constants)."], "structure": {"cell": {"a": 3.81, "c": 56.044}, "sites": [["Zn", "1a", 0, 0, 0], ["Zn", "1a", 0, 0, 0.1112], ["Zn", "1a", 0, 0, 0.2778], ["Zn", "1a", 0, 0, 0.4444], ["Zn", "1a", 0, 0, 0.6666], ["Zn", "1a", 0, 0, 0.7778], ["Zn", "1b", "1/3", "2/3", 0.0556], ["Zn", "1b", "1/3", "2/3", 0.2222], ["Zn", "1b", "1/3", "2/3", 0.3888], ["Zn", "1b", "1/3", "2/3", 0.5555], ["Zn", "1b", "1/3", "2/3", 0.7222], ["Zn", "1b", "1/3", "2/3", 0.8889], ["Zn", "1c", "2/3", "1/3", 0.1667], ["Zn", "1c", "2/3", "1/3", 0.3333], ["Zn", "1c", "2/3", "1/3", 0.4999], ["Zn", "1c", "2/3", "1/3", 0.6111], ["Zn", "1c", "2/3", "1/3", 0.8333], ["Zn", "1c", "2/3", "1/3", 0.9445], ["S", "1a", 0, 0, 0.0416], ["S", "1a", 0, 0, 0.1528], ["S", "1a", 0, 0, 0.3194], ["S", "1a", 0, 0, 0.486], ["S", "1a", 0, 0, 0.7082], ["S", "1a", 0, 0, 0.8194], ["S", "1b", "1/3", "2/3", 0.0973], ["S", "1b", "1/3", "2/3", 0.2639], ["S", "1b", "1/3", "2/3", 0.4305], ["S", "1b", "1/3", "2/3", 0.5972], ["S", "1b", "1/3", "2/3", 0.7639], ["S", "1b", "1/3", "2/3", 0.9306], ["S", "1c", "2/3", "1/3", 0.2084], ["S", "1c", "2/3", "1/3", 0.3749], ["S", "1c", "2/3", "1/3", 0.5415], ["S", "1c", "2/3", "1/3", 0.6527], ["S", "1c", "2/3", "1/3", 0.8749], ["S", "1c", "2/3", "1/3", 0.9861]], "relaxed_in": "r²SCAN", "starting_structure": "a calculated one from the Materials Project"}, "ground_state": {"method": "r²SCAN", "program": "dft", "energy_above_hull_meV_per_atom": 0, "magnetic_order": "none"}, "run_times": {"this_property": ["r²SCAN relaxation in a fixed cell for the elastic constants, 5 runs (36 atoms, 64 k-points): from 16 s (1 step) to 78 s (4 steps) on 16 vCPUs (AMD EPYC), summing to 5.2 min."]}}